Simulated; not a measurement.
{"formula": "RbScHBP2O9", "space_group": "P-1", "property": "effective masses", "method": {"name": "r²SCAN without spin–orbit coupling or phonons, as the bare bands' conductivity masses, averaged over each edge's carriers at 300 K", "program": "The DFT code and BoltzTraP2 26.3.1"}, "notes": ["A carrier's mass is the harmonic mean over directions.", "The distance to the next band is the least at one k-point, among the states within 0.1 eV of the edge.", "A density-of-states mass gives the effective density of states at 300 K, and can lie under the conductivity mass where a band isn't parabolic.", "Values are capped at 50 mₑ. A heavier mass is only rough, and the interpolation's noise can make it far too light.", "Coordinates of k are in the reciprocal axes of the conventional cell.", "The remaining notes are on the crystal's structure and ground state.", "The gap in r²SCAN is typically 20 to 30% too narrow, by our tests."], "caution": "Some of these results are doubtful; see the notes after them.", "values": {"electron_mass_mₑ": 33, "electron_masses_by_direction_mₑ": {"at 5° from [1−10]": 20, "at 7° from c": 32, "at 24° from [110]": "over 50"}, "electron_density_of_states_mass_mₑ": 18, "effective_density_of_conduction_states_at_300_K_per_cm3": 1.8e+21, "conduction_bottom_at": "near k = (0.24, −0.27, 0.05)", "distance_to_the_next_conduction_band_eV": 0.03, "hole_mass_mₑ": 8.2, "hole_masses_by_direction_mₑ": {"at 4° from a": 5.0, "at 5° from [01−1]": 7.0, "at 9° from [011]": 48}, "hole_density_of_states_mass_mₑ": 7.4, "effective_density_of_valence_states_at_300_K_per_cm3": 5e+20, "valence_top_at": "zone-boundary point k = (0, 0.5, 0)", "distance_to_the_next_valence_band_eV": 0.05}, "structure": {"cell": {"a": 5.34, "b": 8.437, "c": 8.39, "alpha": 87.62, "beta": 80.13, "gamma": 86.71}, "sites": [["Rb", "2i", 0.2231, 0.324, 0.1215], ["Sc", "2i", 0.2178, 0.8072, 0.2005], ["H", "2i", 0.0928, 0.8713, 0.5213], ["B", "2i", 0.3862, 0.7248, 0.5633], ["P", "2i", 0.2883, 0.9403, 0.8049], ["P", "2i", 0.3103, 0.4187, 0.6969], ["O", "2i", 0.042, 0.9987, 0.7445], ["O", "2i", 0.0664, 0.3556, 0.7912], ["O", "2i", 0.2151, 0.799, 0.4589], ["O", "2i", 0.2241, 0.8289, 0.954], ["O", "2i", 0.2486, 0.5982, 0.6649], ["O", "2i", 0.3777, 0.338, 0.531], ["O", "2i", 0.4488, 0.0733, 0.8381], ["O", "2i", 0.458, 0.8415, 0.6686], ["O", "2i", 0.468, 0.6029, 0.2101]], "relaxed_in": "r²SCAN", "starting_structure": "a measured one from the Crystallography Open Database"}, "ground_state": {"method": "r²SCAN", "program": "dft", "energy_above_hull_meV_per_atom": 0, "magnetic_order": "none"}, "notes_on_the_results": {"notes": ["Electrons, whose edge lies at a point near k = (0.24, −0.27, 0.05): 19.6 mₑ at 5° from [1−10], 31.7 at 7° from c and 140 at 24° from [110], with a harmonic mean of 33.5. Their density-of-states mass, with all bands and valleys, is 17.5 mₑ. At the edge's own wavevector, the next band lies 0.17 eV higher. Among the states within 0.1 eV of the edge, that vertical distance falls to about 0.03 eV."], "on_the_method": {"known_error": "We have no test on bands as narrow as its electrons' and holes', whose masses depend strongly on the functional, and whose real carriers often hop as small polarons."}}, "run_times": {"this_property": ["r²SCAN single point with band energies, 5 runs (30 atoms, 32 k-points): from 8 s (bands at 1 k-point) to 41 s (bands at 320 k-points) on 16 vCPUs (AMD EPYC), summing to 2.2 min.", "BoltzTraP2, band interpolation and Boltzmann transport (30 atoms, 12 bands, 345 irreducible k-points): 7 s on 4 vCPUs (Intel Xeon).", "Together these used 36 vCPU-minutes."]}}